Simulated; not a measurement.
{"formula": "Cr2Fe5SiB2", "space_group": "P4/mbm", "property": "magnetocrystalline anisotropy and orbital moments", "method": {"name": "r²SCAN with spin–orbit coupling, in the projected form, by second variation, summed by tetrahedra, without the spins' canting", "program": "dft", "known_error": "On 20 ferromagnetic metals in our tests, given their measured structures and orders, it had the measured easy direction for 16 and the anisotropy constant within a factor of two for 10, but another order can reverse its sign. r²SCAN has no unique form for spins that can tilt. On 60 random magnets with small cells, in the DFT code but with smearing, older PAW data and coarser k-meshes, the spin–orbit part in its multicollinear form, which we trust less, differed from the projected form's by a median of 21%, and had the other sign for 6."}, "notes": ["The anisotropy is for 0 K, and includes the dipolar energy. We haven't tested the orbital moments against measurements.", "The remaining notes are on the crystal's structure and ground state.", "r²SCAN puts the magnetic metals Cr, Fe and Co too low in energy beside many of their compounds, so one that has been made can seem unstable, most of all where that element is among its competing phases.", "r²SCAN can give a metal moments that are too large, or that the real one lacks, and can choose the wrong order."], "caution": "Some of these results are doubtful; see the notes after them.", "structure": {"cell": {"a": 8.485, "c": 2.76}, "sites": [["Cr", "4g", 0.1746, 0.6746, 0], ["Fe", "2c", 0, 0.5, 0.5], ["Fe", "8j", 0.0673, 0.2112, 0.5], ["Si", "2a", 0, 0, 0], ["B", "4g", 0.3768, 0.8768, 0]], "relaxed_in": "r²SCAN", "starting_structure": "a calculated one from the Alexandria database"}, "values": {"anisotropy_constant_MJ_per_m3": 0.035, "anisotropy_energy_meV_per_magnetic_atom": 0.0037, "easy_axis": "c", "direction_is_clear_of_the_k_point_error": false, "spin_magnetisation_T": 0.23, "orbital_moments_μB": {"spins along c": {"Cr": 0.003, "Fe1": 0.015, "Fe2": 0.029}, "spins along a": {"Cr": -0.005, "Fe1": 0.008, "Fe2": 0.02}}}, "ground_state": {"method": "r²SCAN", "program": "dft", "energy_above_hull_meV_per_atom": 165, "magnetic_order": "ferrimagnetic"}, "notes_on_the_results": {"notes": ["In the calculated order, spins are opposed in all of the Cr–Fe2 pairs at 2.61 Å and in all at 2.66 Å. An element's sites are numbered as they come in the structure. The real crystal's pattern can be another.", "Spin–orbit coupling is added to the collinear state by second variation. In r²SCAN the spin moments within atomic spheres are Cr 2.64, Fe1 −0.06, Fe2 −0.85 μB. The magnetic atoms are taken to be those of Cr and Fe2.", "The easy axis comes out as c. Spins at right angles to it, along a, cost 0.0037 meV per magnetic atom more, so K = 0.0353 MJ/m³, to within about 0.0282 from the k-points and how they are summed. K is too near its error, so which direction is easier isn't settled.", "In meV per magnetic atom, the energy along a less that along c is made of −0.0227 from spin–orbit coupling in second variation with smearing, +0.0058 from removing the smearing and +0.0205 from the dipolar fields between the atoms (without a sample's shape). Half the change in each element's spin–orbit energy is Cr −0.0050, Fe −0.0198, Si +0.0002, B +0.0000. That splits what two elements cause together equally between them, and would add up to the first part if second order were exact.", "Orbital moments are means over a site's atoms, projected on orthogonalised (Löwdin) atomic orbitals, in second variation, and positive where parallel to the atom's spin.", "The anisotropy field 2|K|/M would be 0.379 T and the hardness 0.90, but no field, magnetic hardness or energy product is given as a value, since K's sign isn't settled.", "The dipolar part is summed over the spin density of the run without spin–orbit coupling. It leaves out each atom's field on itself, taking an atom to be all the points that lie nearest to it.", "In its projected form, r²SCAN sees the spin density only along the direction that is being tested, so a tilt of the spins away from that direction has no exchange field. Symmetry lets the spins cant when they lie along some of these directions. The projected form leaves out the energy of that canting, which can exceed the whole anisotropy, and reverse its sign.", "The finest k-mesh has 2,048 points. The directions' energies are summed on it by tetrahedra, which have no smearing but converge more slowly with the k-mesh. The density, the spin and orbital moments and the elements' shares have a Gaussian smearing of 0.1 eV. The PAW data and the cutoff, of 561 eV, are the defaults of the DFT code."]}, "run_times": {"this_property": ["r²SCAN single point (20 atoms, 256 k-points, spin-polarised): 32 s on 8 vCPUs (Intel Xeon).", "NumPy and SciPy, dipolar sum over the spin density: 8 s on 8 vCPUs (Intel Xeon).", "r²SCAN single point with force-theorem magnetic anisotropy, continued from the converged state (20 atoms, 256 k-points, 2,048-point k-mesh for the non-self-consistent bands, spin-polarised): 4.4 min on 8 vCPUs (Intel Xeon).", "Together these used 40 vCPU-minutes."]}}